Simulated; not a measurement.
{"material": "monolayer HfSe₂ on VS₂", "family": "contacts to monolayer semiconductors", "design": {"channel": "HfSe2", "contact": "VS2", "face": null}, "system": "monolayer HfSe₂ on VS₂", "channel": "HfSe₂", "contact": "VS₂", "contact_structure": "1T", "contact_face": "(0001)", "method": "One unstrained sheet on a slab of the contact, relaxed in r²SCAN+rVV10 by our DFT code, with 0.1 eV of Gaussian smearing, from a structure that the learned potential PET-MAD had chosen and relaxed. The free sheet's HSE06 band edges, with spin–orbit shifts from r²SCAN in VASP, are placed by the electrostatic potential at the sheet's innermost atoms. The values are the cells' weighted mean.", "check_against_measurements": {"summary": "Against published spectra of 18 monolayers on clean conductors (such as those of Bruix et al.), hole barriers were 0.20 eV off (root mean square, and 0.64 at worst), and the change from one channel to another 0.13 eV off, while three monolayer transistors' electron barriers (Xing et al. and Liu et al.) were 0.16 to 0.63 eV under the calculated ones. The change from one contact to another is much less sure: in those spectra it was 0.23 eV off, no better than predicting no change (0.20), and in devices, mostly of thicker flakes that were calculated as one sheet, it was 0.34 eV off against 0.42, a gain that rests on one laboratory's series, with only 5 of 14 large calculated changes measured at half their size or more. One more measured contact gave no result, as its relaxation didn't settle. A later comparison, with one spectrum each of MoSSe, WSSe, PtTe₂, phosphorene, arsenene and PbI₂ (such as that of Sakano et al.), was worse: their hole barriers were 0.38 eV off (0.73 for phosphorene), and a change of channel 0.41 eV, against 0.73 for predicting none. Beyond those, only the dichalcogenides of Mo and W, PtSe₂, InSe and GaSe were compared. The other properties, the metallic compounds and most of the other contacts weren't.", "properties": {"electron barrier": {"bar": "missed, with an error of 0.23 eV in a change of contact in spectra, against 0.20 for predicting no change, though it met the bar in devices and, over all the spectra, for a change of channel", "least_change_taken_as_resolved": "0.45 eV"}, "hole barrier": {"bar": "missed, with an error of 0.23 eV in a change of contact in spectra, against 0.20 for predicting no change, though it met the bar in devices and, over all the spectra, for a change of channel", "least_change_taken_as_resolved": "0.45 eV"}}, "failed": {"a barrier's change between two contacts, against spectra": "an error in a change of 0.23 eV, against a bar of 0.40 and 0.20 for predicting no change, though it beat that against devices"}}, "limits": "This is an ideal, clean and static contact to an undoped sheet, unlike a metal that is evaporated straight onto one. The free sheet's edges are moved rigidly, which leaves out the contact's screening of the gap and the mixing of their states. Barriers read from transistors can be far lower. Only pure Fe, Co and Ni have spin, and no charge density wave is looked for, though a contact's free top layer can relax into one. The sheet can shift one thin slab's work function by up to about 0.3 eV.", "definitions": "The electron barrier is the sheet's conduction edge less the Fermi level, and the hole barrier the Fermi level less its valence edge. The spacing is between the two facing planes of atoms. The work of separation parts the two without letting either relax.", "free_sheet": {"structure": "1T", "lattice_A": [3.754, 3.754], "ionisation_energy_eV": 5.908, "electron_affinity_eV": 4.772}, "values": {"electron_barrier_eV": 0.767, "hole_barrier_eV": 0.369, "work_function_of_slab_underside_eV": 5.685, "vacuum_level_change_on_adding_sheet_eV": -0.15, "rigid_work_of_separation_J_per_m2": 0.274, "spacing_between_outer_planes_A": 3.318}, "cells": [{"contact_thickness": "2 layers", "contact_strains": [0.0213, 0.0213], "area_A2": 36.62, "weight": 0.468, "values": {"electron_barrier_eV": 0.812, "hole_barrier_eV": 0.324, "work_function_of_slab_underside_eV": 5.749, "vacuum_level_change_on_adding_sheet_eV": -0.168, "rigid_work_of_separation_J_per_m2": 0.269, "spacing_between_outer_planes_A": 3.318}, "largest_force_eV_per_A": 0.012, "structure_from_learned_potential": {"cell_A": [[-0.0, 6.503, 0.0], [-5.632, -3.251, 0.0], [0.0, 0.0, 29.176]], "symbols": ["Hf", "Se", "Se", "Hf", "Se", "Se", "Hf", "Se", "Se", "S", "S", "S", "S", "V", "V", "V", "V", "S", "S", "S", "S", "S", "S", "S", "S", "V", "V", "V", "V", "S", "S", "S", "S"], "positions_A": [[-7.41, 2.247, 20.624], [-7.405, 4.422, 22.176], [-5.526, 3.337, 19.086], [-3.647, 2.247, 20.624], [-3.65, 4.422, 22.176], [-1.773, 3.335, 19.063], [-5.528, 5.505, 20.624], [-5.528, 7.673, 22.176], [-3.65, 6.586, 19.063], [0.002, 3.258, 15.704], [-2.814, 1.634, 15.704], [0.001, 0.006, 15.683], [-2.815, -1.619, 15.704], [-0.939, 1.633, 14.267], [-3.754, 0.007, 14.275], [-0.938, 4.884, 14.268], [-3.754, 3.259, 14.267], [-4.69, -1.621, 12.846], [-1.876, 0.003, 12.846], [-4.69, 1.628, 12.846], [-1.875, 3.255, 12.845], [0.0, 3.252, 9.855], [-2.816, 1.626, 9.855], [0.0, 0.0, 9.855], [-2.816, -1.626, 9.855], [-0.939, 1.626, 8.431], [-3.754, 0.0, 8.431], [-0.939, 4.877, 8.431], [-3.754, 3.252, 8.431], [-4.693, -1.626, 7.0], [-1.877, 0.0, 7.0], [-4.693, 1.626, 7.0], [-1.877, 3.252, 7.0]]}, "structure_after_dft": {"cell_A": [[-0.0, 6.503, 0.0], [-5.632, -3.251, 0.0], [0.0, 0.0, 29.176]], "symbols": ["Hf", "Se", "Se", "Hf", "Se", "Se", "Hf", "Se", "Se", "S", "S", "S", "S", "V", "V", "V", "V", "S", "S", "S", "S", "S", "S", "S", "S", "V", "V", "V", "V", "S", "S", "S", "S"], "positions_A": [[-7.405, 2.252, 20.555], [-7.403, 4.42, 22.117], [-5.523, 3.339, 19.015], [-3.645, 2.253, 20.56], [-3.645, 4.422, 22.118], [-1.771, 3.336, 18.995], [-5.524, 5.508, 20.561], [-5.526, 7.672, 22.117], [-3.649, 6.589, 18.996], [0.002, 3.255, 15.69], [-2.814, 1.63, 15.69], [-0.001, 0.002, 15.664], [-2.817, -1.623, 15.691], [-0.939, 1.631, 14.255], [-3.753, 0.004, 14.259], [-0.94, 4.878, 14.256], [-3.753, 3.255, 14.255], [-4.691, -1.62, 12.836], [-1.879, 0.004, 12.836], [-4.692, 1.628, 12.836], [-1.877, 3.255, 12.834], [0.0, 3.252, 9.912], [-2.816, 1.626, 9.912], [0.0, 0.0, 9.912], [-2.816, -1.626, 9.912], [-0.939, 1.626, 8.495], [-3.754, 0.0, 8.495], [-0.939, 4.877, 8.495], [-3.754, 3.252, 8.495], [-4.693, -1.626, 7.063], [-1.877, 0.0, 7.063], [-4.693, 1.626, 7.063], [-1.877, 3.252, 7.063]]}}, {"contact_thickness": "2 layers", "contact_strains": [-0.0187, -0.0187], "area_A2": 109.87, "weight": 0.532, "values": {"electron_barrier_eV": 0.726, "hole_barrier_eV": 0.41, "work_function_of_slab_underside_eV": 5.629, "vacuum_level_change_on_adding_sheet_eV": -0.134, "rigid_work_of_separation_J_per_m2": 0.278, "spacing_between_outer_planes_A": 3.318}, "largest_force_eV_per_A": 0.025, "structure_from_learned_potential": {"cell_A": [[11.263, 0.0, 0.0], [-5.632, 9.754, 0.0], [0.0, 0.0, 29.573]], "symbols": ["Hf", "Se", "Se", "Hf", "Se", "Se", "Hf", "Se", "Se", "Hf", "Se", "Se", "Hf", "Se", "Se", "Hf", "Se", "Se", "Hf", "Se", "Se", "Hf", "Se", "Se", "Hf", "Se", "Se", "S", "S", "S", "S", "S", "S", "S", "S", "S", "S", "S", "S", "S", "V", "V", "V", "V", "V", "V", "V", "V", "V", "V", "V", "V", "V", "S", "S", "S", "S", "S", "S", "S", "S", "S", "S", "S", "S", "S", "S", "S", "S", "S", "S", "S", "S", "S", "S", "S", "S", "S", "S", "V", "V", "V", "V", "V", "V", "V", "V", "V", "V", "V", "V", "V", "S", "S", "S", "S", "S", "S", "S", "S", "S", "S", "S", "S", "S"], "positions_A": [[0.988, 4.121, 21.019], [0.991, 6.297, 22.566], [2.867, 5.206, 19.457], [-0.888, 7.379, 21.018], [-0.889, 9.548, 22.572], [0.988, 8.463, 19.456], [-2.768, 10.627, 21.024], [-2.766, 12.802, 22.573], [-0.897, 11.716, 19.463], [4.738, 4.126, 21.016], [4.74, 6.3, 22.565], [6.62, 5.219, 19.468], [2.864, 7.375, 21.01], [2.861, 9.545, 22.566], [4.742, 8.464, 19.456], [0.983, 10.628, 21.016], [0.984, 12.8, 22.569], [2.857, 11.714, 19.47], [8.493, 4.126, 21.022], [8.496, 6.301, 22.569], [10.379, 5.208, 19.474], [6.618, 7.38, 21.017], [6.616, 9.549, 22.572], [8.503, 8.469, 19.465], [4.738, 10.624, 21.019], [4.742, 12.799, 22.57], [6.619, 11.705, 19.467], [9.101, 2.273, 16.02], [6.072, 1.51, 16.052], [3.026, 0.764, 16.067], [-0.004, 0.023, 16.056], [6.938, 4.505, 16.024], [3.902, 3.764, 16.061], [0.857, 3.029, 16.039], [4.765, 6.76, 16.06], [1.718, 6.018, 16.052], [-1.312, 5.262, 16.012], [2.597, 9.021, 16.06], [-0.449, 8.258, 16.053], [-3.477, 7.504, 16.042], [8.661, 4.011, 14.533], [5.625, 3.252, 14.572], [2.603, 2.516, 14.588], [-0.422, 1.766, 14.562], [6.481, 6.262, 14.564], [3.46, 5.517, 14.587], [0.436, 4.778, 14.553], [4.331, 8.516, 14.588], [1.294, 7.776, 14.584], [-1.748, 7.025, 14.558], [7.8, 1.005, 14.567], [4.758, 0.264, 14.59], [-3.903, 9.271, 14.585], [7.354, 2.752, 13.09], [4.326, 2.006, 13.11], [1.306, 1.262, 13.107], [9.532, 0.505, 13.104], [5.186, 5.008, 13.106], [2.171, 4.263, 13.107], [-0.861, 3.511, 13.083], [3.029, 7.266, 13.119], [-0.002, 6.525, 13.097], [-3.043, 5.769, 13.085], [0.858, 9.514, 13.11], [-2.174, 8.774, 13.106], [6.058, 8.019, 13.11], [9.097, 2.251, 9.944], [6.065, 1.501, 9.944], [3.032, 0.75, 9.944], [0.0, 0.0, 9.944], [6.931, 4.502, 9.944], [3.899, 3.752, 9.944], [0.866, 3.001, 9.944], [4.765, 6.753, 9.944], [1.733, 6.003, 9.944], [-1.3, 5.252, 9.944], [2.599, 9.004, 9.944], [-0.433, 8.254, 9.944], [-3.466, 7.503, 9.944], [8.664, 4.002, 8.474], [5.632, 3.252, 8.474], [2.599, 2.501, 8.474], [-0.433, 1.751, 8.474], [6.498, 6.253, 8.474], [3.466, 5.502, 8.474], [0.433, 4.752, 8.474], [4.332, 8.504, 8.474], [1.3, 7.754, 8.474], [-1.733, 7.003, 8.474], [7.798, 1.0, 8.474], [4.765, 0.25, 8.474], [-3.899, 9.254, 8.474], [7.364, 2.751, 7.0], [4.332, 2.001, 7.0], [1.3, 1.251, 7.0], [9.531, 0.5, 7.0], [5.198, 5.002, 7.0], [2.166, 4.252, 7.0], [-0.866, 3.502, 7.0], [3.032, 7.253, 7.0], [0.0, 6.503, 7.0], [-3.032, 5.753, 7.0], [0.866, 9.504, 7.0], [-2.166, 8.754, 7.0], [6.065, 8.004, 7.0]]}, "structure_after_dft": {"cell_A": [[11.263, 0.0, 0.0], [-5.632, 9.754, 0.0], [0.0, 0.0, 29.573]], "symbols": ["Hf", "Se", "Se", "Hf", "Se", "Se", "Hf", "Se", "Se", "Hf", "Se", "Se", "Hf", "Se", "Se", "Hf", "Se", "Se", "Hf", "Se", "Se", "Hf", "Se", "Se", "Hf", "Se", "Se", "S", "S", "S", "S", "S", "S", "S", "S", "S", "S", "S", "S", "S", "V", "V", "V", "V", "V", "V", "V", "V", "V", "V", "V", "V", "V", "S", "S", "S", "S", "S", "S", "S", "S", "S", "S", "S", "S", "S", "S", "S", "S", "S", "S", "S", "S", "S", "S", "S", "S", "S", "S", "V", "V", "V", "V", "V", "V", "V", "V", "V", "V", "V", "V", "V", "S", "S", "S", "S", "S", "S", "S", "S", "S", "S", "S", "S", "S"], "positions_A": [[0.992, 4.127, 20.874], [0.993, 6.296, 22.431], [2.87, 5.208, 19.316], [-0.888, 7.379, 20.877], [-0.889, 9.547, 22.435], [0.989, 8.464, 19.316], [-2.766, 10.632, 20.878], [-2.764, 12.8, 22.434], [-0.892, 11.718, 19.315], [4.745, 4.13, 20.877], [4.743, 6.3, 22.43], [6.619, 5.221, 19.323], [2.867, 7.379, 20.87], [2.865, 9.545, 22.43], [4.742, 8.465, 19.314], [0.986, 10.629, 20.877], [0.988, 12.8, 22.433], [2.857, 11.714, 19.324], [8.497, 4.129, 20.874], [8.497, 6.299, 22.432], [10.381, 5.211, 19.327], [6.62, 7.384, 20.874], [6.619, 9.549, 22.433], [8.504, 8.469, 19.317], [4.741, 10.631, 20.874], [4.744, 12.798, 22.431], [6.62, 11.708, 19.318], [9.129, 2.25, 15.959], [6.086, 1.482, 16.002], [3.026, 0.756, 16.02], [0.012, 0.006, 16.023], [6.926, 4.476, 15.966], [3.904, 3.754, 16.017], [0.875, 3.038, 15.978], [4.752, 6.74, 16.048], [1.722, 6.035, 16.025], [-1.315, 5.268, 15.935], [2.618, 9.009, 16.042], [-0.452, 8.258, 16.005], [-3.5, 7.489, 15.994], [8.655, 3.967, 14.488], [5.616, 3.136, 14.539], [2.667, 2.538, 14.54], [-0.315, 1.751, 14.525], [6.376, 6.195, 14.514], [3.429, 5.539, 14.532], [0.474, 4.87, 14.502], [4.366, 8.461, 14.534], [1.308, 7.841, 14.536], [-1.835, 7.077, 14.521], [7.88, 0.921, 14.513], [4.718, 0.237, 14.545], [-3.925, 9.282, 14.537], [7.359, 2.717, 13.056], [4.329, 1.987, 13.037], [1.328, 1.258, 13.044], [9.562, 0.491, 13.066], [5.175, 4.978, 13.063], [2.179, 4.267, 13.057], [-0.84, 3.511, 13.072], [3.03, 7.264, 13.07], [-0.012, 6.545, 13.067], [-3.062, 5.76, 13.068], [0.864, 9.508, 13.058], [-2.186, 8.778, 13.039], [6.058, 7.999, 13.064], [9.097, 2.251, 10.083], [6.065, 1.501, 10.083], [3.032, 0.75, 10.083], [0.0, 0.0, 10.083], [6.931, 4.502, 10.083], [3.899, 3.752, 10.083], [0.866, 3.001, 10.083], [4.765, 6.753, 10.083], [1.733, 6.003, 10.083], [-1.3, 5.252, 10.083], [2.599, 9.004, 10.083], [-0.433, 8.254, 10.083], [-3.466, 7.503, 10.083], [8.664, 4.002, 8.62], [5.632, 3.252, 8.62], [2.599, 2.501, 8.62], [-0.433, 1.751, 8.62], [6.498, 6.253, 8.62], [3.466, 5.502, 8.62], [0.433, 4.752, 8.62], [4.332, 8.504, 8.62], [1.3, 7.754, 8.62], [-1.733, 7.003, 8.62], [7.798, 1.0, 8.62], [4.765, 0.25, 8.62], [-3.899, 9.254, 8.62], [7.364, 2.751, 7.142], [4.332, 2.001, 7.142], [1.3, 1.251, 7.142], [9.531, 0.5, 7.142], [5.198, 5.002, 7.142], [2.166, 4.252, 7.142], [-0.866, 3.502, 7.142], [3.032, 7.253, 7.142], [0.0, 6.503, 7.142], [-3.032, 5.753, 7.142], [0.866, 9.504, 7.142], [-2.166, 8.754, 7.142], [6.065, 8.004, 7.142]]}}], "notes_on_the_results": {"notes": ["in the second cell, the contact's top layer has distorted, by up to 0.14 Å, as in a charge density wave that fits this cell or by the sheet's pull, while the slab's bottom was held flat, so the barriers and the step in the vacuum level include any change that this makes in the contact"]}, "run_times": ["starting structure from the learned potential PET-MAD, 2 runs (33 to 105 atoms): 13 to 33 s each on 16 vCPUs (AMD EPYC).", "r²SCAN+rVV10 relaxation in our DFT code (33 atoms): 121 s on 16 vCPUs (AMD EPYC).", "r²SCAN+rVV10 single point in our DFT code (33 atoms): 97 s on 16 vCPUs (Intel Xeon).", "r²SCAN+rVV10 single points on the whole and its two parts in our DFT code (33 atoms): 63 s on 16 vCPUs (AMD EPYC).", "r²SCAN+rVV10 relaxation in our DFT code (105 atoms): 471 s on 60 vCPUs (AMD EPYC).", "r²SCAN+rVV10 single point in our DFT code (105 atoms): 210 s on 60 vCPUs (Intel Xeon).", "r²SCAN+rVV10 single points on the whole and its two parts in our DFT code (105 atoms): 107 s on 60 vCPUs (AMD EPYC)."]}